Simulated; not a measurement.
{"formula": "InAs", "space_group": "F-43m", "property": "a dopant's or impurity's charge states, levels and formation energy", "of": {"defect": "Sr on In's site"}, "series": ["Guests on In's site in InAs (F-43m)", "Sr on In's site in different crystals"], "results": {"r²SCAN+rVV10": {"method": {"name": "r²SCAN+rVV10 supercell at one k-point, searched from several starting structures in PBEsol, corrected for its size, and set against HSE06's band edges, with the energies of the states that are stable or nearly so from a larger supercell of 128 atoms at four k-points", "program": "VASP 6.6.1 for the supercells and the alignment of the band edges, and our DFT code for the host's permittivities, gap in HSE06 and competing phases, with our own scripts for the search, the relaxations and the size correction", "known_error": "As it's run here, 23 levels of single acceptors were 0.20 eV from measured ones on average, or 48% of their mean depth, and mostly too deep. It gave no value for 1 more, which may be the harder ones. For impurities of all sorts it missed our pass mark in Ge, since it lacked over a fifth of the levels and it often mistook the change from one guest to another: 29 levels were 24% of the gap off on average, and mostly too high. The tests of the method as it's run here weren't blind: the calculation, and our rules for which values count, were refined after results on those cases had been seen, though nothing was fitted to them. With earlier builds and no larger supercell, a blind test missed our pass mark on 15 acceptors, whose depths were 0.20 eV from measured ones on average (75% of the mean depth), and mostly too large. Formation energies were checked only for 8 interstitial 3d metals in Si, and were 0.43 eV (16%) from measured ones on average, and mostly too low.", "formation_energies": "They are VASP's, all lowered by 0.01 eV, which is our DFT code's difference from it on single points at a charge of 0, each with its own elements. That is because VASP's PAW files here are lighter."}, "values": {"host_band_gap_in_HSE06_eV": 0.43, "stable_charges": [0, -1], "transition_levels": [{"charges": "0/-1", "above_valence_band_eV": 0.29, "below_conduction_band_eV": 0.13}], "formation_energy_with_fermi_level_at_valence_band_top_eV": {"+1": 2.39, "0": 2.34, "-1": 2.63}, "formation_energy_with_fermi_level_in_mid_gap_eV": 2.34, "growth_for_these_energies": {"favours_the_defect": "most", "chemical_potentials_from_elements_at_0_K_eV": {"Sr": -2.61, "In": -0.61}, "in_equilibrium_with": ["solid SrAs₃ from the Materials Project", "solid Sr₃In₂As₄ (structure by analogy)"]}, "unpaired_electrons": {"0": 1, "-1": 0}}, "bader_charges": {"method": "Bader's partition of r²SCAN+rVV10's density in our DFT code, on VASP's structures and spins, in units of e. They are usually much smaller than formal charges.", "by_the_cell's_charge": {"0": {"guest": 1.42, "atom_that_it_replaces": 0.84, "nearest_neighbours": [{"element": "As", "count": 4, "mean_charge": -0.93, "in_the_perfect_crystal": -0.84}]}, "−1": {"guest": 1.42, "atom_that_it_replaces": 0.84, "nearest_neighbours": [{"element": "As", "count": 4, "mean_charge": -0.99, "in_the_perfect_crystal": -0.84}]}}}, "second_code": {"method": "Our DFT code repeated the stable states in r²SCAN+rVV10 as single points on VASP's structures and spins, with its own PAW files and its own energies of the elements. It then searched each for a lower electronic state, with the spin free and the atoms held. The structures, the band edges, any change in a larger supercell and any hydrogen-like estimate are taken from the first calculation, so those aren't checked.", "levels_above_valence_band": {"(0/−1)": {"VASP_eV": 0.29, "dft_eV": 0.29, "difference_as_percent_of_the_gap": -0.2}}, "formation_energy_from_the_elements_in_mid_gap": {"VASP_eV": 0.35, "dft_eV": 0.34, "difference_as_percent": -2.9}, "search_by_charge": {"0": "It found no state more than 0.05 eV lower.", "−1": "It found no state more than 0.05 eV lower."}}}, "HSE06": {"method": {"name": "HSE06 supercell at one k-point, with the atoms relaxed from where r²SCAN+rVV10 left them after a search in PBEsol, and corrected for its size, with r²SCAN+rVV10's changes of energy in a larger supercell of 128 atoms at four k-points", "program": "Our DFT code, after the semilocal runs in VASP 6.6.1, with our own scripts for the search, the relaxations and the size correction", "known_error": "As it's run here, 22 levels of single acceptors were 0.12 eV from measured ones on average, or 29% of their mean depth. It gave no value for 2 more, which may be the harder ones. For impurities of all sorts it missed our pass mark in Ge, since it lacked over a fifth of the levels and it often mistook the change from one guest to another: 30 levels were 24% of the gap off on average, and mostly too high. The tests of the method as it's run here weren't blind: the calculation, and our rules for which values count, were refined after results on those cases had been seen, though nothing was fitted to them."}, "values": {"host_band_gap_eV": 0.43, "stable_charges": [0, -1], "transition_levels": [{"charges": "0/-1", "above_valence_band_eV": 0.24, "below_conduction_band_eV": 0.19}], "capture_of_a_carrier": {"check_of_the_relaxation_energy": {"method": "r²SCAN+rVV10 in VASP, on its own structures, corrected for each cell's size", "in_the_first_supercell_at_one_k_point_eV": 0.23, "in_128_atoms_with_four_k_points_eV": 0.09, "note": "With those four the defect's level is a partly filled band, which can hide a real Jahn–Teller distortion, so that cell's value may itself be too low."}, "doubt": "In r²SCAN+rVV10 a larger supercell with four k-points makes the relaxation energy 61% lower. With those four the defect's level is a partly filled band, which can hide a real Jahn–Teller distortion, so that cell's value may itself be too low. Neither cell's value is known to be right. This capture's own is the first cell's, so it and the distance, Huang–Rhys factor, barrier and emission that go with it can't be trusted. The zero-phonon line doesn't depend on it.", "charge_before": -1, "captures": "hole", "zero_phonon_line_eV": 0.24, "relaxation_energy_eV": 0.26, "mean_phonon_energy_meV": 11, "huang_rhys_factor": null, "classical_barrier_to_nonradiative_capture_eV": null, "emission_peak_if_radiative_eV": null, "emission_width_at_300_K_eV": null}}}, "DD-RSH-CAM": {"method": {"name": "DD-RSH-CAM supercell at one k-point, with the atoms relaxed from where r²SCAN+rVV10 left them after a search in PBEsol, and corrected for its size, with r²SCAN+rVV10's changes of energy in a larger supercell of 128 atoms at four k-points", "program": "Our DFT code, after the semilocal runs in VASP 6.6.1, with our own scripts for the search, the relaxations and the size correction", "known_error": "As it's run here, 20 levels of single acceptors were 0.53 eV from measured ones on average, or 122% of their mean depth, and mostly too deep. We count that as a miss. It gave no value for 4 more, which may be the harder ones. For impurities of all sorts it missed our pass mark in Ge, since it lacked over a fifth of the levels and it often mistook the change from one guest to another: 30 levels were 23% of the gap off on average, and mostly too high. The tests of the method as it's run here weren't blind: the calculation, and our rules for which values count, were refined after results on those cases had been seen, though nothing was fitted to them."}, "values": {"host_band_gap_eV": 0.53, "stable_charges": [1, 0, -1], "transition_levels": [{"charges": "+1/0", "above_valence_band_eV": 0.05, "below_conduction_band_eV": 0.49}, {"charges": "0/-1", "above_valence_band_eV": 0.29, "below_conduction_band_eV": 0.24}], "capture_of_a_carrier": {"check_of_the_relaxation_energy": {"method": "r²SCAN+rVV10 in VASP, on its own structures, corrected for each cell's size", "in_the_first_supercell_at_one_k_point_eV": 0.23, "in_128_atoms_with_four_k_points_eV": 0.09, "note": "With those four the defect's level is a partly filled band, which can hide a real Jahn–Teller distortion, so that cell's value may itself be too low."}, "doubt": "In r²SCAN+rVV10 a larger supercell with four k-points makes the relaxation energy 61% lower. With those four the defect's level is a partly filled band, which can hide a real Jahn–Teller distortion, so that cell's value may itself be too low. Neither cell's value is known to be right. This capture's own is the first cell's, so it and the distance, Huang–Rhys factor, barrier and emission that go with it can't be trusted. The zero-phonon line doesn't depend on it.", "charge_before": -1, "captures": "hole", "zero_phonon_line_eV": 0.29, "relaxation_energy_eV": 0.26, "mean_phonon_energy_meV": null, "huang_rhys_factor": null, "classical_barrier_to_nonradiative_capture_eV": null, "emission_peak_if_radiative_eV": null, "emission_width_at_300_K_eV": null}}}}, "agreement": "The functionals r²SCAN+rVV10, HSE06 and DD-RSH-CAM agree that this defect can turn negative (an acceptor level), but not on whether it can also turn positive (a donor level): in r²SCAN+rVV10 and HSE06 it is stable at a charge of 0 and −1; in DD-RSH-CAM at +1, 0 and −1. A level counts here however deep it is, and needn't dope the crystal. The one level that can be compared is (0/−1): r²SCAN+rVV10, HSE06 and DD-RSH-CAM put it 67%, 56% and 55% of the way up their gaps, and differ by 12% of the gap. These results aren't independent: the hybrids start from r²SCAN+rVV10's structures and spins, or from each other's, and try no other charge, and r²SCAN+rVV10 takes HSE06's band edges.", "formation_energy_from_the_elements_in_mid_gap": {"about": "The guest comes from its element at 0 K, and any atom that it replaces returns to its own, so no compound limits their chemical potentials. The Fermi level is in the middle of HSE06's gap, and each method has its own lowest charge there. The elements have r²SCAN's structures and magnetic orders in each method, but for weak moments and moves worth under 0.05 eV, and any change that r²SCAN found in a larger supercell is added in each. Unless it's noted otherwise, the r²SCAN and rev-vdW-DF2 values are VASP's, shifted by our DFT code's difference from it on single points in r²SCAN. The HSE06 value comes from the same code and supercells as its levels, with no dispersion forces. The rev-vdW-DF2 value comes from single points in VASP on r²SCAN's structures and spins, at each charge within 0.5 eV of the lowest in r²SCAN. HSE06's and rev-vdW-DF2's formation energies haven't been checked against measurements.", "r²SCAN+rVV10": {"program": "VASP, shifted towards our DFT code", "charge": 0, "energy_eV": 0.34}, "HSE06": {"program": "our DFT code", "charge": 0, "energy_eV": 0.65, "by_charge_with_fermi_level_at_valence_band_top_eV": {"0": 0.65, "−1": 0.89}}, "rev-vdW-DF2": {"program": "VASP, shifted towards our DFT code", "charge": 0, "energy_eV": 0.08}, "agreement": {"on_the_sign": "too near zero to tell", "spread_eV": 0.57, "spread_as_percent_of_the_mean_size": 160}}, "explaining_quantities": {"about": "These are for the first supercell, and the charges that came out stable, except those whose energy is only an estimate. Each functional relaxes from the last one's structure, and stops once it's predicted to gain under 8 meV more (16 in r²SCAN, after its first step), so distances may be a few hundredths of an Å off its own minimum, or still the last one's. One k-point can split bonds that should be equal, by as much as 6% for a soft centre in a narrow gap, and so a splitting of that size doesn't show a real distortion. A guest's move off its site may be false too. Orbitals are Kohn–Sham ones at the supercell's one k-point, which misses the band edges, and count from that functional's own valence-band top with no correction for the cell's charge, so they aren't transition levels. The nearest atoms needn't all be bonded.", "host_band_edges_on_r²SCAN+rVV10's_structure_with_the_mean_potentials_aligned": {"r²SCAN+rVV10": {"valence_band_top_eV": 0.0, "conduction_band_bottom_eV": 0.13}, "HSE06": {"valence_band_top_eV": -0.16, "conduction_band_bottom_eV": 0.26}}, "host_static_permittivity_in_HSE06_principal_values": [14.7, 14.7, 14.7], "r²SCAN+rVV10": {"moments_and_shares": "within VASP's atomic spheres", "nearest_atoms_of_the_replaced_atom_Å": {"As": [2.63, 2.63, 2.64, 2.64]}, "by_charge": {"0": {"nearest_atoms_Å": {"As": [2.88, 2.95, 3.04, 3.05]}, "guest_off_its_site_Å": 1.12, "largest_move_of_a_host_atom_Å": 1.05, "the_cell's_moment_μB": 1, "moment_on_the_guest_μB": 0.04, "highest_filled_orbital": {"eV": 0.13, "percent_on_the_guest": 4}, "lowest_empty_orbital": {"eV": 0.58, "percent_on_the_guest": 6}}, "-1": {"nearest_atoms_Å": {"As": [2.9, 2.95, 2.98, 3.0]}, "guest_off_its_site_Å": 0.98, "largest_move_of_a_host_atom_Å": 1.26, "the_cell's_moment_μB": 0, "highest_filled_orbital": {"eV": 0.12, "percent_on_the_guest": 5}, "lowest_empty_orbital": {"eV": 1.57, "percent_on_the_guest": 1}}}}, "HSE06": {"moments_and_shares": "Hirshfeld's and Voronoi's, in our DFT code", "nearest_atoms_of_the_replaced_atom_Å": {"As": [2.63, 2.63, 2.64, 2.64]}, "by_charge": {"0": {"nearest_atoms_Å": {"As": [2.87, 2.91, 2.99, 3.01]}, "guest_off_its_site_Å": 0.97, "largest_move_of_a_host_atom_Å": 0.91, "the_cell's_moment_μB": 1, "moment_on_the_guest_μB": 0.08, "highest_filled_orbital": {"eV": 0.0, "percent_on_the_guest": 4}, "lowest_empty_orbital": {"eV": 0.81, "percent_on_the_guest": 7}}, "-1": {"nearest_atoms_Å": {"As": [2.9, 2.94, 2.98, 2.99]}, "guest_off_its_site_Å": 0.93, "largest_move_of_a_host_atom_Å": 1.23, "the_cell's_moment_μB": 0, "highest_filled_orbital": {"eV": 0.07, "percent_on_the_guest": 5}, "lowest_empty_orbital": {"eV": 1.96, "percent_on_the_guest": 1}}}}, "DD-RSH-CAM": {"moments_and_shares": "Hirshfeld's and Voronoi's, in our DFT code", "nearest_atoms_of_the_replaced_atom_Å": {"As": [2.63, 2.63, 2.64, 2.64]}, "by_charge": {"+1": {"nearest_atoms_Å": {"As": [2.94, 3.08, 3.08, 3.1, 3.57, 3.58], "In": [3.67, 3.68]}, "guest_off_its_site_Å": 1.3, "largest_move_of_a_host_atom_Å": 1.2, "the_cell's_moment_μB": 0, "highest_filled_orbital": {"eV": -0.26, "percent_on_the_guest": 0}, "lowest_empty_orbital": {"eV": 1.38, "percent_on_the_guest": 5}}, "0": {"nearest_atoms_Å": {"As": [2.87, 2.91, 2.99, 3.0]}, "guest_off_its_site_Å": 1.08, "largest_move_of_a_host_atom_Å": 0.99, "the_cell's_moment_μB": 1, "moment_on_the_guest_μB": 0.07, "highest_filled_orbital": {"eV": 0.05, "percent_on_the_guest": 4}, "lowest_empty_orbital": {"eV": 0.92, "percent_on_the_guest": 6}}, "-1": {"nearest_atoms_Å": {"As": [2.89, 2.93, 2.97, 2.97]}, "guest_off_its_site_Å": 0.96, "largest_move_of_a_host_atom_Å": 1.24, "the_cell's_moment_μB": 0, "highest_filled_orbital": {"eV": 0.09, "percent_on_the_guest": 5}, "lowest_empty_orbital": {"eV": 2.05, "percent_on_the_guest": 1}}}}}, "structure": {"host": {"relaxed_in": "r²SCAN+rVV10", "relaxed_by": "our DFT code", "cell": {"a": 6.082}, "sites": [["In", "4a", 0, 0, 0], ["As", "4c", 0.25, 0.25, 0.25]], "starting_structure": "a measured one from the Crystallography Open Database"}, "defect_in_r²SCAN+rVV10": {"supercell_vectors_Å": [[9.123, 0.0, -9.123], [0.0, 9.123, -9.123], [9.123, 9.123, 0.0]], "the_16_nearest_atoms_from_the_guest_by_charge_Å": {"0": [["As", 2.04, -0.51, -1.97], ["As", -1.95, -0.94, 2.0], ["As", -1.15, 2.4, -1.47], ["As", 1.52, 2.37, 1.19], ["In", -3.06, -2.1, -0.13], ["In", 0.19, -2.09, 3.11], ["In", 0.32, -1.96, -3.33], ["In", 3.39, -1.95, -0.25], ["As", -1.25, -3.34, -1.64], ["As", 1.7, -3.33, 1.3], ["In", -2.86, 1.33, 2.91], ["In", -2.76, 1.16, -3.15], ["In", 3.2, 1.15, 2.81], ["As", -4.35, -0.42, -1.68], ["As", 1.74, -0.42, 4.41], ["In", -2.72, 4.07, -0.22]], "-1": [["As", -1.88, -0.78, 2.06], ["As", -1.72, 2.2, -0.95], ["As", 1.91, -1.5, -1.73], ["As", 1.09, 2.11, 1.82], ["In", -0.35, -2.43, -2.69], ["In", 2.82, -2.39, 0.56], ["In", 2.75, 0.83, -2.58], ["In", -3.42, -2.27, 0.6], ["In", -3.34, 0.86, -2.49], ["In", -0.42, -2.26, 3.61], ["As", -1.87, -3.76, -0.98], ["As", 1.15, -3.77, 2.06], ["In", 2.65, 0.83, 3.49], ["As", -1.85, -0.74, -4.04], ["In", -0.39, 3.81, -2.49], ["In", 2.65, 3.76, 0.55]]}}}, "notes": {"on all the methods": ["Charges from +1 to −1 were calculated, in a supercell of 54 atoms whose images lie 12.9 Å apart. There, at one mean-value k-point, away from Γ, VASP relaxed 52 defect structures with PBEsol, and then, with r²SCAN+rVV10, the best at each charge that the defect held. A relaxation stops, often at its first step in the second functional, once it is predicted to gain under 4 meV more in the first or 8 meV in the second (16 after its first step), and that gain is counted. One that runs out of steps may have up to 50 meV left. The size correction (after Kumagai and Oba) uses a static permittivity of 14.7, from our DFT code's perturbation theory with HSE06. Of the structures in PBEsol, 36 began from random distortions, at charges of +1, 0 and −1, and one of these came to no usable end. Where PBEsol left other forms near the best there, the lowest few were relaxed in r²SCAN+rVV10 too. Last, six in PBEsol began from the best structure of a nearby charge. That stage found no clearly lower state that is counted. Since the first supercell's size can decide between close structures, two more of them, at a charge of +1, were relaxed in r²SCAN+rVV10 in a larger one too. No clearly lower state came of that.", "At a charge of +1 the larger supercell changed the energy by far more than is usual, so the two cells may have relaxed to different structures, and the energies and levels there are less sure.", "Only the nearest neighbours are listed, so longer bonds may be left out.", "Every value leaves out spin–orbit coupling, which in r²SCAN+rVV10 narrows the host's gap by 0.11 eV (80%).", "The host was relaxed with its symmetry kept. On a coarser k-mesh that both codes took, VASP's gap with the supercell's PAW files differs from our DFT code's in HSE06 by −0.006 eV (−1.5%), and in DD-RSH-CAM by −0.042 eV (−7.8%). The conduction-band bottom is set by our DFT code's gap, so depths below it from VASP's cells would change by as much against VASP's own.", "DD-RSH-CAM's share of exact exchange comes from the electronic permittivity in HSE06, since r²SCAN nearly closes the gap, and wasn't made self-consistent. Fitted to the screening in the random-phase approximation on r²SCAN's bands, its inverse range is 1.17 Å⁻¹.", "Spin–orbit coupling closes the host's gap in r²SCAN, or nearly does, and may invert its bands, so that gap's change may understate how far the edges move.", "The search can still miss a lower structure. In 91 settled defects of a random sample, twelve further random starting structures at each charge that they held lowered the least energy at some Fermi level by over 0.1 eV in 11, in r²SCAN's first supercell. The median of those falls was 0.4 eV (17% of the gap), and the largest 1.9 eV. Counting unstable charges too, 27 of 424 states fell by over 0.1 eV. This record's values include no such further random structures.", "To scale any error here, 0.1 eV is 23% of this crystal's gap in HSE06. The tests and other runs of ours that the methods' notes cite mostly used earlier builds of the programs."], "on r²SCAN+rVV10": ["Aligned by the mean electrostatic potential, HSE06's valence-band top lies 0.16 eV below r²SCAN+rVV10's, and its conduction-band bottom 0.14 eV above r²SCAN+rVV10's, whose gap is 0.13 eV with the supercell's settings. Unless it is said below, a deep level stays put while those edges move, so its depth changes by that edge's shift.", "With r²SCAN+rVV10, VASP also relaxed the states that are stable or nearly so in a larger supercell, of 128 atoms whose images lie 17.2 Å apart, and corrected them likewise. That changed their energies by +0.69 eV at +1, +0.25 eV at 0 and −0.01 eV at −1. In that cell they and the perfect crystal were last relaxed with four k-points in place of one, which by itself changed their energies by up to 0.16 eV. The results include those changes, while the structures are the first cell's. Any other charge takes the change of the nearest one that was repeated. Counting from the valence-band top, the first cell alone gave (+1/0) at 0.39 eV. A still larger cell might move (0/−1) and the formation energy by up to as much again, either way.", "No positive state was found to be stable in the gap (though the crossing (+1/0) lies only 0.06 eV inside the valence band).", "At a charge of −1, it has 4 As at 2.90 to 3.00 Å, where In had 4 As at 2.63 Å, and lies 1.0 Å off the site, and one As atom has moved 1.3 Å away from the defect's site. At a charge of 0, with one unpaired electron and 68% of the atoms' spin on three As, it has 4 As at 2.88 to 3.05 Å, where In had 4 As at 2.63 Å, and lies 1.1 Å off the site, and one As atom has moved 1.0 Å away from the defect's site.", "The level (0/−1) lies inside r²SCAN's own conduction band, and would leave the gap if it moved with that edge to HSE06's.", "The chemical potentials rest on energies at 0 K in r²SCAN+rVV10, by our DFT code, of the elements, the host and any competing phases, each relaxed within its symmetry and searched for lower magnetic states in small cells. Those phases were picked from lists of known and predicted crystals by earlier calculations and learned potentials' estimates, so one may have been missed. Unmeasured cells that seem to be only the host with a little of the guest weren't counted.", "The potentials depend on a compound of which our lists have no measured structure. If it isn't really so stable, the defect would usually cost less."], "on HSE06": ["Our DFT code then relaxed the perfect cell and three of the defect's structures in HSE06, on the same lattice but without dispersion forces. The perfect cell's atoms hardly moved. The valence-band top is the perfect cell's highest level, moved by HSE06's step from its k-point to the true top, and the gap of 0.4 eV is HSE06's by our DFT code.", "At each structure's end our DFT code searched for a lower electronic state, with the net spin free. The atoms were held in that search, so it can miss a state that is lower only once they have moved. For the states that count it found none more than 0.03 eV lower.", "With r²SCAN+rVV10, VASP also relaxed the states that are stable or nearly so in a larger supercell, of 128 atoms whose images lie 17.2 Å apart, and corrected them likewise. That changed their energies by +0.69 eV at +1, +0.25 eV at 0 and −0.01 eV at −1. In that cell they and the perfect crystal were last relaxed with four k-points in place of one, which by itself changed their energies by up to 0.16 eV. HSE06 wasn't run in that cell, and its energies at those charges are given the same changes. A still larger cell might move a level by up to as much again, either way. Any other charge takes the change of the nearest one that was repeated.", "As the Fermi level rises through the gap, the defect's charge goes from 0 to −1. (0/−1) lies 0.24 eV above the valence-band top and 0.19 eV below the conduction-band bottom. No positive state was found to be stable in the gap (though the crossing (+1/0) lies only 0.06 eV inside the valence band).", "Counting from the valence-band top, the study from r²SCAN+rVV10's energies, in the same gap, has (0/−1) at 0.29 eV.", "At a charge of −1, it has 4 As at 2.90 to 2.99 Å, where In had 4 As at 2.63 Å, and lies 0.9 Å off the site, and one As atom has moved 1.2 Å away from the defect's site. At a charge of 0, with one unpaired electron and 54% of the atoms' spin on two As, it has 4 As at 2.87 to 3.01 Å, where In had 4 As at 2.63 Å, and lies 1.0 Å off the site, and one As atom has moved 0.9 Å away from the defect's site.", "At a charge of +1 it can rearrange, but the best such structure that was found misses being stable by 0.06 eV where it comes nearest: it has 4 As at 2.95 to 3.11 Å, where In had 4 As at 2.63 Å, and lies 1.3 Å off the site, and one As atom has moved 1.2 Å away from the defect's site, and two As have formed a bond of 2.64 Å.", "The defect's own relaxation in HSE06 gained 0.02 eV at +1, 0.04 eV at 0 and 0.02 eV at −1.", "At a charge of −1 the defect can capture a hole from the valence-band top, which frees 0.24 eV. The atoms then move, by 7.9 amu^½ Å in mass-weighted distance, and give 0.26 eV to phonons. Of that relaxation, 0.02 eV is the correction for the cell's size, mostly for the ions' polarisation beyond it. The motion and its forces are only those within the cell. By the forces that set off that motion, the phonons' mean energy is 11 meV. Any error in HSE06's gap passes into these energies. This hybrid's light, as it's calculated here, wasn't checked against measurement. In r²SCAN+rVV10 a larger supercell with four k-points makes the relaxation energy 61% lower. With those four the defect's level is a partly filled band, which can hide a real Jahn–Teller distortion, so that cell's value may itself be too low. Neither cell's value is known to be right. This capture's own is the first cell's, so it and the distance, Huang–Rhys factor, barrier and emission that go with it can't be trusted. The zero-phonon line doesn't depend on it.", "The search can miss holes that are trapped on separate anions, and the hybrid was given a further start for them only where its notes say so, on one choice of atoms. So a state with several holes may lie lower than any here, by some tenths of an eV or more, which would move or add levels on the valence band's side."], "on DD-RSH-CAM": ["Our DFT code then relaxed the perfect cell and three of the defect's structures in DD-RSH-CAM, on the same lattice but without dispersion forces. The perfect cell's atoms hardly moved. The valence-band top is the perfect cell's highest level, moved by DD-RSH-CAM's step from its k-point to the true top, and the gap of 0.5 eV is DD-RSH-CAM's by our DFT code. DD-RSH-CAM's share of exact exchange falls from 100% at short range to 8% at long range, which is the inverse of the crystal's electronic permittivity, and is half way between at 0.4 Å.", "At each structure's end our DFT code searched for a lower electronic state, with the net spin free. The atoms were held in that search, so it can miss a state that is lower only once they have moved. For the states that count it found none more than 0.03 eV lower.", "With r²SCAN+rVV10, VASP also relaxed the states that are stable or nearly so in a larger supercell, of 128 atoms whose images lie 17.2 Å apart, and corrected them likewise. That changed their energies by +0.69 eV at +1, +0.25 eV at 0 and −0.01 eV at −1. In that cell they and the perfect crystal were last relaxed with four k-points in place of one, which by itself changed their energies by up to 0.16 eV. DD-RSH-CAM wasn't run in that cell, and its energies at those charges are given the same changes. A still larger cell might move a level by up to as much again, either way. Any other charge takes the change of the nearest one that was repeated.", "As the Fermi level rises through the gap, the defect's charge goes from +1 to 0, then −1. (+1/0) lies 0.05 eV above the valence-band top and 0.49 eV below the conduction-band bottom. (0/−1) lies 0.29 eV above the valence-band top and 0.24 eV below the conduction-band bottom.", "Counting from the valence-band top, the study from r²SCAN+rVV10's energies, in HSE06's gap of 0.4 eV, has (0/−1) at 0.29 eV. That puts (0/−1) 0.13 eV below HSE06's conduction-band bottom.", "At a charge of −1, it has 4 As at 2.89 to 2.97 Å, where In had 4 As at 2.63 Å, and lies 1.0 Å off the site, and one As atom has moved 1.2 Å away from the defect's site. At a charge of 0, with one unpaired electron and 67% of the atoms' spin on three As, it has 4 As at 2.87 to 3.00 Å, where In had 4 As at 2.63 Å, and lies 1.1 Å off the site, and one As atom has moved 1.0 Å away from the defect's site. At a charge of +1, it has 6 As at 2.94 to 3.58 Å, where In had 4 As at 2.63 Å, and lies 1.3 Å off the site, and one As atom has moved 1.2 Å away from the defect's site, and two As have formed a bond of 2.63 Å.", "The defect's own relaxation in DD-RSH-CAM gained 0.01 eV at +1, 0.02 eV at 0 and 0.01 eV at −1.", "At a charge of −1 the defect can capture a hole from the valence-band top, which frees 0.29 eV. The atoms then move, by 8.4 amu^½ Å in mass-weighted distance, and give 0.26 eV to phonons. Of that relaxation, 0.02 eV is the correction for the cell's size, mostly for the ions' polarisation beyond it. The motion and its forces are only those within the cell. Any error in DD-RSH-CAM's gap passes into these energies. With the atoms held, the captured hole's level lies near its band as the supercell's own run has that, which needn't be at the edge from which these energies count. So it may be mixed with that band's states, which would weaken the forces, and the phonons' energy, the Huang–Rhys factor and any emission's width aren't settled. This hybrid's light, as it's calculated here, wasn't checked against measurement. In r²SCAN+rVV10 a larger supercell with four k-points makes the relaxation energy 61% lower. With those four the defect's level is a partly filled band, which can hide a real Jahn–Teller distortion, so that cell's value may itself be too low. Neither cell's value is known to be right. This capture's own is the first cell's, so it and the distance, Huang–Rhys factor, barrier and emission that go with it can't be trusted. The zero-phonon line doesn't depend on it.", "The level (+1/0) lies so near the valence-band top that the charge +1 may not be stable.", "The search can miss holes that are trapped on separate anions, and the hybrid was given a further start for them only where its notes say so, on one choice of atoms. So a state with several holes may lie lower than any here, by some tenths of an eV or more, which would move or add levels on the valence band's side.", "This Sr has no valence electron left to give once the defect's charge is −1, so at +1 the further holes are on the host's atoms."]}, "run_times": ["HSE06 single point, with a search for lower states, in our DFT code (54 atoms): 255 s on 8 vCPUs (AMD EPYC).", "HSE06 relaxation, with a search for lower states, in our DFT code, 4 runs (54 atoms): 146 to 405 s each on 8 vCPUs (AMD EPYC).", "HSE06 band edges of the host in our DFT code (2 atoms): 5 s on 16 vCPUs (AMD EPYC).", "HSE06 relaxation, with a search for lower states, in our DFT code (54 atoms): 13 s on one H200.", "DD-RSH-CAM single point, with a search for lower states, in our DFT code (54 atoms): 230 s on 8 vCPUs (AMD EPYC).", "DD-RSH-CAM relaxation, with a search for lower states, in our DFT code, 4 runs (54 atoms): 110 to 918 s each on 8 vCPUs (AMD EPYC, Intel Xeon).", "DD-RSH-CAM band edges of the host in our DFT code (2 atoms): 8 s on 16 vCPUs (AMD EPYC).", "DD-RSH-CAM relaxation, with a search for lower states, in our DFT code (54 atoms): 22 s on one H200.", "HSE06 single point, with a search for lower states, in our DFT code (54 atoms): 14 s on one H200.", "DD-RSH-CAM single point, with a search for lower states, in our DFT code (54 atoms): 19 s on one H200.", "HSE06 single point of a reference in our DFT code, 2 runs (1 atoms): 14 to 15 s each on 8 vCPUs (AMD EPYC, Intel Xeon).", "r²SCAN+rVV10 single point, with a search for lower states, in our DFT code, 3 runs (54 atoms): 44 to 150 s each on 8 vCPUs (AMD EPYC, Intel Xeon).", "r²SCAN+rVV10 single point of a reference in our DFT code, 2 runs (1 atoms): 3 to 6 s each on 8 vCPUs (AMD EPYC, Intel Xeon)."]}